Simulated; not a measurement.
{"material": "amorphous Sn₆₈Ga₃₂ oxide", "family": "amorphous oxide semiconductors", "design": {"base": "Sn", "second": "Ga", "second_percent": 32, "third": null, "third_percent": 0, "fourth": null, "fourth_percent": 0}, "nominal_atomic_percent": {"Ga": 11.27, "O": 64.79, "Sn": 23.94}, "method": "One cell of this glass, which learned potentials quenched from the melt and DFT then relaxed. One cell's values scatter about the glass's. Springs kept the hot anions from pairing. So fast a quench leaves more disorder than a real glass has, and the composition may really crystallise or unmix. VASP then calculated the cells in r²SCAN+rVV10 at one k-point, without spin. A cell counts as relaxed if no force is over 0.15 eV/Å. A learned potential proposes how the ions follow a strain or a field, and directions in which it slides are pinned. That can leave one cell's modulus a fifth too high. The moduli are Voigt's averages, an upper bound. Neighbours are counted within 1.32 times the cation's usual distance to its three nearest anions, and their means are over the cations. The mean bond length averages each kind of bond's median. The formation energy is from the elements' crystals and molecules, whose runs had their own cutoff and k-meshes, with no correction. The electrons' responses are plain r²SCAN's. The spectrum is of independent electrons on a finer mesh, with the empty bands raised by HSE06's shift. Tauc's line is fitted where α is 30,000 to 200,000 per cm, and no gap is given where it ends well below the cells' lowest transitions. The index is at 633 nm, from ε∞ in a finite field, with that spectrum's dispersion.", "check_against_measurements": {"summary": "Against measurements on dense films and bulk glasses of oxides and oxynitrides, this method's mean error, and its root-mean-square error in a change, were: density 1% low and 5% (45 cases); Young's modulus 18% low and 21% (29 cases); index 1% high and 3% (34 cases); dielectric constant κ 3% low and 37% (76 cases); Tauc gap 13% low and 23% (31 cases, and 1 with no value). Over amorphous materials of all sorts, they were 1% high and 2% for 50 bond lengths, and 1% high and 13% for 53 coordination numbers. No formation energy or thermal conductivity was compared.", "properties": {"density": {"bar": "met", "least_change_taken_as_resolved": "12%"}, "Young's modulus": {"bar": "missed, with an error in a change of 21% (23% among films), against a bar of 11% and 64% for predicting no change", "least_change_taken_as_resolved": "26%"}, "refractive index": {"bar": "missed, with an error in a change of 4.1% among films, against a bar of 3.5% and 19% for predicting no change", "least_change_taken_as_resolved": "7%"}, "dielectric constant κ": {"bar": "missed, with an error in a change of 37% (45% among films), against a bar of 15% and 90% for predicting no change", "least_change_taken_as_resolved": "57%"}, "mean bond length": {"bar": "missed, with an error in a change of 2.7% among films, against a bar of 2% and 22% for predicting no change", "least_change_taken_as_resolved": "4%"}, "mean coordination number": {"bar": "missed, with an error in a change of 13% (15% among films), against a bar of 10% and 69% for predicting no change", "least_change_taken_as_resolved": "17%"}}}, "atoms_in_the_cell": {"Ga": 10, "O": 63, "Sn": 24}, "density_g_per_cm3": 6.438, "youngs_modulus_gpa": 142.276, "mean_coordination": 5.647, "mean_bond_length_angstrom": 2.028, "formation_energy_ev_per_atom": -1.813, "bulk_modulus_gpa": 113.29, "shear_modulus_gpa": 55.116, "failures": [], "structure_from_the_learned_potential": {"cubic_cell_side_angstrom": 10.588, "positions_angstrom": {"Ga": [[8.412, 3.501, 10.002], [7.189, 6.026, 3.184], [3.233, 2.096, 1.475], [7.077, 1.236, 4.457], [7.179, 3.101, 2.168], [10.337, 5.07, 7.792], [9.601, 6.697, 4.867], [3.048, 1.49, 8.668], [4.84, 7.179, 5.3], [0.634, 2.158, 10.58]], "O": [[7.393, 0.177, 8.465], [4.999, 8.246, 8.748], [10.143, 10.269, 3.749], [1.19, 8.842, 1.695], [6.166, 5.271, 8.58], [7.388, 2.696, 8.623], [5.896, 1.838, 2.928], [3.53, 0.131, 7.515], [10.422, 7.615, 10.041], [8.515, 7.029, 2.264], [7.545, 4.441, 6.417], [6.278, 10.523, 5.597], [3.279, 6.753, 6.546], [2.32, 8.524, 9.737], [7.376, 2.256, 0.532], [2.317, 3.009, 7.903], [9.095, 9.186, 0.855], [1.297, 5.664, 8.434], [2.223, 3.202, 0.356], [2.672, 6.157, 1.364], [8.404, 2.366, 3.47], [9.803, 10.144, 9.095], [10.408, 0.733, 0.931], [6.491, 7.11, 6.145], [3.26, 2.125, 5.264], [2.056, 0.973, 2.384], [4.586, 4.362, 6.484], [5.862, 2.441, 5.428], [0.549, 0.961, 6.822], [2.107, 10.226, 4.819], [0.232, 2.613, 4.452], [1.371, 8.716, 7.275], [10.227, 3.559, 6.787], [0.078, 3.095, 1.737], [6.285, 4.396, 3.205], [8.715, 5.256, 4.156], [8.426, 8.139, 4.59], [4.579, 1.163, 0.662], [1.799, 0.797, 9.827], [4.301, 10.507, 3.573], [9.503, 6.317, 6.679], [8.31, 1.8, 6.036], [0.87, 5.442, 3.538], [0.527, 7.721, 4.858], [5.859, 7.295, 3.611], [7.881, 8.147, 7.93], [7.434, 7.301, 10.218], [4.839, 2.211, 8.659], [9.878, 2.505, 9.321], [7.281, 10.258, 3.093], [4.228, 8.914, 1.643], [3.999, 5.6, 4.198], [5.531, 6.103, 1.112], [6.506, 10.113, 0.205], [1.883, 4.656, 5.937], [3.563, 5.849, 9.378], [3.074, 7.815, 3.781], [9.162, 9.952, 6.431], [0.358, 5.396, 0.521], [8.169, 4.582, 0.934], [4.391, 8.858, 6.039], [8.938, 5.215, 9.037], [3.323, 3.502, 2.706]], "Sn": [[8.975, 3.496, 5.162], [6.085, 3.348, 7.28], [4.077, 0.205, 5.533], [7.648, 6.152, 7.552], [9.241, 1.061, 7.748], [0.581, 9.628, 10.521], [4.581, 3.588, 4.318], [2.071, 6.347, 4.81], [8.039, 9.201, 9.696], [0.471, 9.653, 5.816], [3.04, 4.961, 7.626], [1.425, 2.643, 6.07], [3.259, 8.638, 7.815], [1.534, 4.501, 1.935], [0.033, 1.422, 2.823], [8.82, 9.036, 2.784], [7.392, 8.996, 6.179], [5.42, 6.662, 9.83], [6.22, 1.283, 9.79], [4.267, 6.96, 2.342], [9.102, 6.332, 0.409], [2.561, 9.622, 2.882], [1.697, 6.662, 10.185], [5.577, 10.491, 2.005]]}}, "structure_relaxed_by_dft": {"cubic_cell_side_angstrom": 10.551, "positions_angstrom": {"Ga": [[8.383, 3.493, 9.94], [7.143, 5.996, 3.129], [3.218, 2.101, 1.477], [7.064, 1.2, 4.404], [7.152, 3.098, 2.124], [10.328, 5.027, 7.757], [9.626, 6.627, 4.747], [3.04, 1.493, 8.677], [4.83, 7.164, 5.288], [0.633, 2.182, 0.009]], "O": [[7.286, 0.1, 8.372], [5.022, 8.187, 8.736], [10.106, 10.246, 3.747], [1.134, 8.823, 1.707], [6.187, 5.187, 8.556], [7.457, 2.6, 8.497], [5.89, 1.811, 2.874], [3.567, 0.144, 7.529], [10.391, 7.604, 9.975], [8.509, 6.999, 2.25], [7.493, 4.403, 6.335], [6.263, 10.459, 5.567], [3.282, 6.735, 6.576], [2.341, 8.51, 9.741], [7.316, 2.258, 0.463], [2.31, 3.006, 7.9], [9.053, 9.144, 0.835], [1.304, 5.637, 8.442], [2.225, 3.23, 0.358], [2.656, 6.151, 1.393], [8.408, 2.332, 3.385], [9.725, 10.165, 9.066], [10.325, 0.754, 0.93], [6.471, 7.076, 6.138], [3.234, 2.132, 5.266], [2.013, 0.991, 2.381], [4.572, 4.345, 6.463], [5.799, 2.378, 5.402], [0.54, 0.967, 6.834], [2.097, 10.222, 4.84], [0.248, 2.643, 4.424], [1.381, 8.705, 7.311], [10.156, 3.495, 6.776], [0.064, 3.124, 1.738], [6.241, 4.355, 3.223], [8.673, 5.2, 4.072], [8.423, 8.085, 4.567], [4.54, 1.149, 0.623], [1.79, 0.792, 9.829], [4.272, 10.484, 3.559], [9.497, 6.212, 6.574], [8.282, 1.773, 5.931], [0.829, 5.499, 3.565], [0.543, 7.738, 4.88], [5.845, 7.294, 3.592], [7.959, 8.067, 7.887], [7.395, 7.259, 10.188], [4.845, 2.243, 8.636], [9.883, 2.547, 9.282], [7.252, 10.187, 3.07], [4.186, 8.891, 1.616], [3.97, 5.607, 4.207], [5.525, 6.063, 1.15], [6.486, 10.057, 0.205], [1.837, 4.661, 5.954], [3.577, 5.797, 9.386], [3.05, 7.816, 3.782], [9.128, 9.941, 6.411], [0.352, 5.405, 0.55], [8.112, 4.567, 0.93], [4.363, 8.836, 6.023], [8.912, 5.201, 8.997], [3.277, 3.5, 2.736]], "Sn": [[8.948, 3.482, 5.107], [6.071, 3.307, 7.236], [4.091, 0.226, 5.528], [7.649, 6.095, 7.485], [9.169, 1.112, 7.713], [0.558, 9.621, 10.477], [4.545, 3.598, 4.331], [2.066, 6.368, 4.854], [8.004, 9.147, 9.636], [0.475, 9.628, 5.848], [3.041, 4.938, 7.629], [1.41, 2.629, 6.064], [3.279, 8.619, 7.82], [1.512, 4.51, 1.97], [10.515, 1.445, 2.815], [8.82, 9.003, 2.771], [7.399, 8.949, 6.159], [5.431, 6.586, 9.808], [6.188, 1.228, 9.723], [4.244, 6.967, 2.344], [9.075, 6.318, 0.396], [2.506, 9.613, 2.9], [1.697, 6.656, 10.169], [5.543, 10.445, 1.987]]}}, "run_times": ["melt and quench on the learned potential PET-MAD-S 1.6 (with VASP's single points, to correct its pressure), 6 runs (97 to 102 atoms): 3,237 to 4,097 s each on 16 vCPUs (AMD EPYC).", "r²SCAN+rVV10 relaxation in VASP, 6 runs (97 to 102 atoms): 1,237 to 4,715 s each on 16 vCPUs (AMD EPYC, Intel Xeon).", "r²SCAN response to a field in VASP, 4 runs (97 to 102 atoms): 2,264 to 3,723 s each on 16 vCPUs (AMD EPYC).", "r²SCAN+rVV10 force constants in VASP, 4 runs (97 to 102 atoms): 1,246 to 2,100 s each on 16 vCPUs (AMD EPYC, Intel Xeon).", "r²SCAN+rVV10 elastic constants in VASP, 6 runs (97 to 102 atoms): 2,483 to 2,998 s each on 16 vCPUs (AMD EPYC, Intel Xeon).", "HSE06 levels in VASP, 4 runs (97 to 102 atoms): 252 to 539 s each on 16 vCPUs (AMD EPYC, Intel Xeon).", "r²SCAN optical spectrum in VASP, 4 runs (97 to 102 atoms): 1,277 to 2,325 s each on 16 vCPUs (AMD EPYC, Intel Xeon)."]}